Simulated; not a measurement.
{"formula": "RbLaBeSe3", "space_group": "Cmcm", "property": "spin–orbit splittings at the band edges", "method": {"name": "r²SCAN with spin–orbit coupling", "program": "dft", "known_error": "In our tests on 11 semiconductors with no atom heavier than tellurium, r²SCAN's split-off energies were typically 5% under the measured ones (in Carrier and Wei, arXiv:cond-mat/0403409), while its gaps are usually too narrow, and its spin splittings have had only one test against measurement (Sakano et al., arXiv:1205.3005)."}, "notes": ["The bands, and so the gap, were made self-consistent with spin–orbit coupling, with no atom moved.", "The crystal has an inversion, which with time reversal keeps every level twofold, so no band's spins are split.", "Coordinates of k are in the reciprocal axes of the conventional cell.", "The remaining notes are on the crystal's structure and ground state.", "The gap in r²SCAN+rVV10 is typically 20 to 30% too narrow, by our tests."], "caution": "Some of these results are doubtful; see the notes after them.", "structure": {"cell": {"a": 4.216, "b": 14.756, "c": 11.4}, "sites": [["Rb", "4c", 0, 0.2619, 0.25], ["La", "4a", 0, 0, 0], ["Be", "4c", 0, 0.5457, 0.25], ["Se", "4c", 0, 0.9485, 0.25], ["Se", "8f", 0, 0.3741, 0.5863]], "relaxed_in": "r²SCAN+rVV10", "starting_structure": "a calculated one from the Open Quantum Materials Database"}, "values": {"r²SCAN_gap_without_the_coupling_eV": 2.7, "r²SCAN_gap_with_the_coupling_eV": 2.62, "valence_top_at": "Γ", "conduction_bottom_at": "zone-boundary point k = (0, 1, 0)", "valence_spin_splitting_meV": 0, "valence_spin_splitting_coefficient_α_eV_Å": 0, "conduction_spin_splitting_meV": 0, "conduction_spin_splitting_coefficient_α_eV_Å": 0}, "ground_state": {"method": "r²SCAN+rVV10", "program": "dft", "energy_above_hull_meV_per_atom": 81, "magnetic_order": "none"}, "notes_on_the_results": {"notes": ["Without the coupling, the valence edge at Γ has three levels within 132 meV. With it, the second pair of levels there lies 48 meV lower than the first, and the third 224 meV lower. The closest fit to one threefold level has a split-off energy of 163 meV. That doesn't count as a value, since without the coupling another level lies only 223 meV beyond them, and may be among those pairs.", "Without the coupling, the conduction edge isn't a threefold level that lies clear of the other bands, so it gets no split-off energy."]}, "run_times": {"this_property": ["r²SCAN single point, 2 runs (12 atoms): 7 s (24 k-points) and 14 s (120 k-points) on 4 vCPUs (Intel Xeon).", "r²SCAN single point with band energies (12 atoms, 24 k-points, bands at 56 k-points): 7 s on 16 vCPUs (Intel Xeon).", "r²SCAN single point with band energies (12 atoms, 24 k-points, bands at 8 k-points): 8 s on 4 vCPUs (Intel Xeon).", "r²SCAN+SOC single point with band energies (12 atoms, 24 k-points, with a search for the band edges over many further k-points): 27 s on 16 vCPUs (Intel Xeon).", "Together these used 11 vCPU-minutes."]}}